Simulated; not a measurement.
{"formula": "LiEuBS3", "space_group": "Pnma", "property": "band gap", "method": {"name": "HSE06, without phonons or spin–orbit coupling", "program": "our DFT code", "known_error": "In our tests on three rock-salt chalcogenides of divalent europium, HSE06's gap was 1 to 1.5 eV narrower than the measured one, and we have no test on its other compounds."}, "notes": ["With divalent europium this gap depends on the code: VASP's is usually about 0.3 eV narrower than our DFT code's.", "HSE06 with spin–orbit coupling isn't set up here for magnets.", "The remaining notes are on the crystal's structure and ground state.", "r²SCAN can make the volume of a compound of divalent Eu 5% too small.", "r²SCAN puts europium's filled 4f states too high, so the real gap may be much wider than r²SCAN's.", "r²SCAN can choose the wrong magnetic order, or give one to a crystal that really has none."], "caution": "The crystal's structure or ground state is in some doubt; see the notes after the results.", "values": {"band_gap_eV": 2.01, "gap_type": "direct", "valence_top_at": "Γ", "conduction_bottom_at": "Γ", "least_direct_gap_eV": 2.01, "band_gap_with_spin_orbit_eV": null}, "structure": {"cell": {"a": 7.407, "b": 9.043, "c": 6.922}, "sites": [["Li", "4a", 0, 0, 0], ["Eu", "4c", 0.1427, 0.25, 0.4685], ["B", "4c", 0.2168, 0.25, 0.0398], ["S", "4c", 0.0231, 0.25, 0.8745], ["S", "8d", 0.1912, 0.5778, 0.6364]], "relaxed_in": "r²SCAN", "starting_structure": "a guess, made by putting other elements into another crystal's structure, and relaxing or resizing it with learned potentials"}, "ground_state": {"method": "r²SCAN", "program": "our DFT code", "energy_above_hull_meV_per_atom": 13, "band_gap_eV": 0.49, "magnetic_order": "ferromagnetic"}, "notes_on_the_results": {"notes": ["Both edges belong to the majority spin.", "The remaining notes are on the crystal's structure and ground state.", "Learned potentials relaxed some other structures of this formula and put them higher, and DFT didn't calculate them, so one may still be lower."]}, "run_times": {"this_property": ["Our DFT code, HSE06 single point with band energies (24 atoms, 3×3×3 k-mesh, bands at 7 k-points, spin-polarised): 37 s on 16 vCPUs (AMD EPYC)."]}}